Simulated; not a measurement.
{"compound": "Fe2(StBu)2(NO)4", "formula": "C8H18Fe2N4O4S2", "g_per_mol": 410.1, "ligands_with_charges_guessed_from_their_bond_lengths": {"StBu": "CC(C)(C)[S-], bound by 1 S to 2 metal atoms", "NO": "[N-]=O, bound by 1 N"}, "crystal": "The start is a measured structure (at 173 K, 2006, doi:10.1021/ja060186n; COD 4101122). As it's used here, it's in C2/m and is made of molecules, with 1 C8H18Fe2N4O4S2 in a primitive cell.", "method": "Plane-wave PAW DFT in VASP 6.6.1, at 520 eV, without spin–orbit coupling. rev-vdW-DF2 relaxed the crystal, with its cell and in its starting symmetry unless a mode at Γ proved clearly unstable, and the free molecule. r²SCAN-D4, r²SCAN+rVV10 and, in all but the dearest crystals, PBE0-D4 are single points on those structures. The compound is taken to stay this crystal and to evaporate whole: melting, other crystal forms, the loss of a ligand and decomposition weren't calculated, so a value doesn't show that it can be sublimed. Each molecule is in a cube that keeps it over 9 Å from its images, with a dipole correction. The crystal's k-mesh is 3×2×2 for its energies, in a primitive cell of 5.7×8.6×8.6 Å. PBE0's exact exchange is cut off at 7 Å in both phases. No other size of molecule was tried in the vapour. Every method shares rev-vdW-DF2's harmonic vibrations. The crystal has no thermal expansion or disorder, which overstates the entropy of sublimation and the pressure. The gas is ideal, with one conformer and any mirror image. Above its melting point the real pressure is the liquid's, which is lower. The vibrations come from finite differences, of 0.007 Å in the gas and 0.007 Å in the crystal, in a cell of 114 atoms at one k-point, with Phonopy and no dipole–dipole correction. Imaginary modes count as real, and none as under 8 cm⁻¹. By our own approximation, each group that can turn has a weak further spring, so that its entropy tends to a free rotor's and doesn't grow without limit.", "known_errors": ["In a check against measurements, rev-vdW-DF2 met our marks for enthalpies and temperatures, but missed our mark for changes between like compounds. They're mostly halides, carbonyls, cyclopentadienyls and β-diketonates, with no amide or alkoxide. Some vibrations, single points and gases' shapes were redone after its first scores.", "On 69 measured crystals the enthalpy's mean error was 13% in rev-vdW-DF2, 13% in r²SCAN-D4, 19% in r²SCAN+rVV10 and 11% in PBE0-D4, with biases of +8%, +3%, +17% and +3%. Part of that is the measurements', as two of one compound differ by 13% on average, in the 39 that have several. In rev-vdW-DF2 the change between 92 like pairs was off by 14 kJ/mol (81% of its mean size), with the right sign in 40 of the 53 changes of 10 kJ/mol or more.", "On 29, the kelvins at which a measured pressure is reached were off by 8%, 12%, 8% and 12%, in that order of methods, and the pressures by a mean 1.0, 1.6, 1.0 and 1.7 powers of ten. For the 16 metal-organics, hypothetical packings included, log10 of the calculated pressure over the measured one averaged +1.2, +1.9, +0.1 and +2.4, and 9 M(acac)3's entropies of sublimation were 12 to 20% too high, which r²SCAN+rVV10's high enthalpies offset.", "Hypothetical packings were off by 24% in 25 enthalpies and 15% in 6 temperatures, in rev-vdW-DF2. The worst temperature, ZrBr4's, was off by -44%.", "A second DFT program, our DFT code, repeated 44 early crystals' static energies on the same structures. It differed by a mean 1.5% in r²SCAN+rVV10, but was always lower in rev-vdW-DF2: by 4 to 7% for compounds with carbon, and by up to 18% for halides.", "In small crystals, 680 eV (six tested) or finer grids (five) moved the static energies by 0.6% at most. Another 3 Å on the least vacuum and the mesh's least repeat (eleven) moved them by up to 0.3%, or 2% in SbI3. A larger cell for the vibrations moved six crystals' entropies by up to 1.6%, and their lowest optical modes by up to 7%, but in 39 whose first cell had forces of over 0.04 eV/Å it moved the entropy by up to 6%, and in 17 of those a low mode by 10 to 58%. ", "For a random 30 early molecules of over 35 atoms, a longer search of the gas's shapes, from another seed, gained at most 0.6 kJ/mol (0.3% of the static energy). "], "spin": {"net_unpaired_electrons": "0 (opposed spins)", "about": "The lowest that was found in r²SCAN, for the molecule in its starting shape. It's held in both phases, with the crystal's molecules parallel. The others may differ in a metal's own spin, and so needn't be a ladder of couplings. Only the net spin is held, and in rev-vdW-DF2 the moments vanish in the crystal and the gas, whose energies in it, structures and any vibrations are a closed shell's. The other methods have opposed moments on those structures, without spin projection. Their strain there wouldn't cancel in the monomer's values, so those and any pressures are given only in rev-vdW-DF2. The monomer's spin was chosen separately.", "others_in_kJ_per_mol_above_it": {"0": 15, "2": 74, "4": 237, "6": 400, "8": 563, "10": 731}}, "sublimation": [{"change": "Fe2(StBu)2(NO)4, crystal → Fe2(StBu)2(NO)4, gas", "static_energy_kJ_per_mol": {"rev-vdW-DF2": 118.5, "r²SCAN-D4": 114.3, "r²SCAN+rVV10": 130.1, "PBE0-D4": 109.6, "range": "20.5 kJ/mol, 17% of their mean size"}, "enthalpy_at_298_K_kJ_per_mol": {"rev-vdW-DF2": 112.9, "r²SCAN-D4": 108.7, "r²SCAN+rVV10": 124.5, "PBE0-D4": 104.0, "range": "20.5 kJ/mol, 18% of their mean size"}, "entropy_at_298_K_and_1_bar_J_per_mol_K": 249, "zero_point_change_kJ_per_mol": -3.9}, {"change": "1/2 Fe2(StBu)2(NO)4, crystal → FeC4H9N2O2S (the monomer), gas", "static_energy_kJ_per_mol": {"rev-vdW-DF2": 224.1}, "enthalpy_at_298_K_kJ_per_mol": {"rev-vdW-DF2": 217.7}, "entropy_at_298_K_and_1_bar_J_per_mol_K": 232, "zero_point_change_kJ_per_mol": -6.3}], "vapour_pressure_over_the_crystal": {"°C": [25, 50, 100, 150], "K_at_which_it_is_133_Pa_(1_Torr)": {"rev-vdW-DF2": 373}, "share_of_the_molecules_there": {"Fe2(StBu)2(NO)4": {"rev-vdW-DF2": 1.0}, "FeC4H9N2O2S (the monomer)": {"rev-vdW-DF2": 2.9e-16}}}, "parts_of_the_first_static_energy_kJ_per_mol": {"parting_the_rigid_molecules_in_rev-vdW-DF2": 119.3, "their_relaxing_in_the_gas_in_rev-vdW-DF2": -0.8, "the_D4_term_of_r²SCAN-D4": 75.8, "the_D4_term_of_PBE0-D4": 125.4}, "in_rev-vdW-DF2": {"mean_bonds_Å": {"measured": {"Fe–N": 1.668, "Fe–S": 2.253, "Fe to Fe (bridged, and perhaps no bond)": 2.705}, "relaxed_crystal": {"Fe–N": 1.643, "Fe–S": 2.207, "Fe to Fe (bridged, and perhaps no bond)": 2.629}, "gas": {"Fe–N": 1.643, "Fe–S": 2.203, "Fe to Fe (bridged, and perhaps no bond)": 2.637}}, "crystal": {"density_g_per_cm3": 1.728, "short_contacts_between_molecules_Å": {"C···H": 2.89, "H···H": 2.34, "O···H": 2.74, "Fe···C": 4.16}, "lowest_optical_modes_at_Γ_cm-1": "30 55 58 66 66 72 76 86 87 95 103 106", "space_group": "C2/m", "hall_symbol": "-C 2y", "cell_Å_and_degrees": [11.766, 12.435, 5.732, 90.0, 110.008, 90.0], "fractional_sites": "Fe 0.5000 0.1057 0.5000; S 0.6269 0.0000 0.4002; O 0.3897 0.2400 0.0890; N 0.4312 0.1750 0.2470; C 0.8438 0.8983 0.5710; C 0.7930 0.0000 0.9009; C 0.7856 0.0000 0.6310; H 0.8018 0.8252 0.6135; H 0.8370 0.8958 0.3748; H 0.4405 0.3969 0.6869; H 0.7511 0.9282 0.9478; H 0.8895 0.0000 0.0190"}, "gas": {"Fe2(StBu)2(NO)4": {"search": "The learned potential OrbMol-v2 relaxed 32 shaken starts, with any groups turned, and no other isomer tried. DFT relaxed the shape that it has in the crystal's start, and the potential's lowest. They ended within 0.3 kJ/mol.", "ligand_atoms_at_bonding_distance": "Fe has 2 N and 2 S (×2)", "dipole_D": 0.0, "symmetry_within_0.3_Å": {"symmetry_number": 2}, "lowest_modes_cm-1": "15i 13i 18 57 59 60 76 81 81 84 92 97", "structure_Å": "Fe -0.053 0.934 0.929; Fe 0.053 -0.934 -0.929; S -0.157 -1.244 1.242; S 0.157 1.244 -1.242; O 2.083 1.963 2.445; O -2.327 2.330 1.823; O -2.083 -1.963 -2.445; O 2.327 -2.330 -1.823; N 1.280 1.444 1.742; N -1.457 1.673 1.356; N -1.280 -1.444 -1.742; N 1.457 -1.673 -1.356; C -1.783 -3.391 1.517; C -1.885 -1.601 3.296; C -3.027 -1.248 1.082; C 1.885 1.601 -3.296; C 1.783 3.391 -1.517; C 3.027 1.248 -1.082; C -1.840 -1.884 1.790; C 1.840 1.884 -1.790; H -1.723 -3.598 0.438; H -0.919 -3.859 2.011; H -2.700 -3.862 1.907; H -1.898 -0.520 3.498; H -1.022 -2.044 3.816; H -2.804 -2.042 3.717; H -3.008 -1.430 0.001; H -3.080 -0.166 1.257; H -3.953 -1.697 1.481; H 1.898 0.520 -3.498; H 1.022 2.044 -3.816; H 2.804 2.042 -3.717; H 1.723 3.598 -0.438; H 0.919 3.859 -2.011; H 2.700 3.862 -1.907; H 3.080 0.166 -1.257; H 3.008 1.430 -0.001; H 3.953 1.697 -1.481"}, "FeC4H9N2O2S (the monomer)": {"search": "The learned potential OrbMol-v2 relaxed 40 shaken starts, with its groups turned and its ligands swung about the metal. DFT relaxed the shape that it has in the crystal's start, and the potential's lowest. They ended within 0.3 kJ/mol. The potential then pulled loose donor atoms onto the metal, and searched again if that helped. DFT relaxed the result, which gained under 0.3 kJ/mol, if anything.", "net_unpaired_electrons": 1, "ligand_atoms_at_bonding_distance": "Fe has 2 N and 1 S", "dipole_D_in_r²SCAN": 2.2, "symmetry_within_0.3_Å": {"symmetry_number": 1, "is_chiral": true}, "lowest_modes_cm-1": "42 56 69 75 86 130 223 250 264 270 277 294", "structure_Å": "Fe -0.242 1.053 0.345; S 0.652 -0.164 -1.159; O -1.175 -0.384 2.573; O 1.719 2.876 1.200; N -0.951 0.206 1.568; N 0.855 2.234 0.708; C -1.642 -1.779 -1.293; C 0.414 -2.456 -2.570; C 0.366 -2.690 -0.066; C -0.116 -1.861 -1.259; H -2.042 -1.354 -0.361; H -1.989 -1.162 -2.135; H -2.064 -2.792 -1.413; H 0.099 -1.856 -3.438; H 0.016 -3.477 -2.696; H 1.512 -2.512 -2.568; H 0.002 -2.278 0.885; H 1.465 -2.731 -0.028; H -0.014 -3.722 -0.160"}}}, "doubts": ["Some of these results are doubtful; see the notes after them."], "notes_on_the_results": {"doubts": ["Free Fe2(StBu)2(NO)4 has 1 mode under 15 cm⁻¹ in size. Unless it's only a group's turning, such a mode swings too far in the harmonic model, and each may overstate the pressure two to four times."]}, "run_times": ["r²SCAN single point on a molecule, to choose its spin, in VASP, 10 runs (19 to 38 atoms): 83 to 1,145 s each on 16 vCPUs (AMD EPYC, Intel Xeon).", "rev-vdW-DF2 relaxation of a crystal and its cell in VASP (38 atoms): 276 s on 16 vCPUs (AMD EPYC).", "rev-vdW-DF2 force constants of a crystal by finite differences in VASP (114 atoms): 7,415 s on 16 vCPUs (Intel Xeon).", "phonons and free energies from the force constants, in Phonopy (38 atoms): 4 s on 4 vCPUs (AMD EPYC).", "single points on a crystal, up to r²SCAN+rVV10, in VASP (38 atoms): 477 s on 16 vCPUs (AMD EPYC).", "single points on a crystal, up to PBE0, in VASP (38 atoms): 2,795 s on 16 vCPUs (AMD EPYC).", "rev-vdW-DF2 single point on a molecule in its crystal's shape, in VASP (38 atoms): 311 s on 16 vCPUs (AMD EPYC).", "a search of a molecule's shapes, with the learned potential OrbMol-v2, 3 runs (19 to 38 atoms): 29 to 137 s each on 8 vCPUs (AMD EPYC, Intel Xeon).", "rev-vdW-DF2 relaxation of a molecule in VASP, 5 runs (19 to 38 atoms): 749 to 3,344 s each on 16 vCPUs (AMD EPYC, Intel Xeon).", "rev-vdW-DF2 force constants of a molecule by finite differences in VASP, 4 runs (19 to 38 atoms): 1,877 to 9,714 s each on 16 vCPUs (AMD EPYC, Intel Xeon).", "single points on a molecule, up to r²SCAN+rVV10, in VASP, 2 runs (19 to 38 atoms): 896 to 1,694 s each on 16 vCPUs (AMD EPYC, Intel Xeon).", "single points on a molecule, up to PBE0, in VASP, 2 runs (19 to 38 atoms): 610 to 3,062 s each on 16 vCPUs (AMD EPYC, Intel Xeon).", "single points on a crystal, up to PBE0, in VASP (38 atoms): 2,838 s on 32 vCPUs (Intel Xeon).", "single points on a molecule, up to PBE0, in VASP (38 atoms): 2,028 s on 32 vCPUs (Intel Xeon)."]}